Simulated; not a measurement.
{"formula": "Tl4PbSe3", "space_group": "I4/mcm", "property": "refractive index and optical absorption", "method": {"name": "r²SCAN+rVV10 by independent particles, moved to HSE06's gap, without excitons, local fields, phonons or spin–orbit coupling", "program": "dft"}, "notes": ["The remaining notes are on the crystal's structure and ground state.", "A real form can lie above another if it is made at high pressure or temperature. DFT can also misrank two forms, as r²SCAN puts rutile above anatase, and hcp Co above bcc.", "Without spin–orbit coupling, the gap in r²SCAN+rVV10 of a compound of Pb, Bi or Po can be far wider than the real one, as it is in PbTe and Bi₂Te₃."], "caution": "Some of these results are doubtful; see the notes after them.", "values": {"refractive_index_at_589_nm": null, "onset_of_direct_absorption_at_1_per_μm_eV": null}, "structure": {"cell": {"a": 8.469, "c": 12.605}, "sites": [["Tl", "16l", 0.1483, 0.6483, 0.1572], ["Pb", "4c", 0, 0, 0], ["Se", "4a", 0, 0, 0.25], ["Se", "8h", 0.3349, 0.8349, 0]], "relaxed_in": "r²SCAN+rVV10", "starting_structure": "a calculated one from the Materials Project"}, "ground_state": {"method": "r²SCAN+rVV10", "program": "dft", "energy_above_hull_meV_per_atom": 8, "magnetic_order": "none"}, "notes_on_the_results": {"notes": ["The unshifted direct gap is under 0.15 eV. The dipoles grow as one over that gap, and a shift doesn't shrink them, so the absorption near the edge can be far too high. So none of the figures in these notes is given as a value.", "Optical spectrum by independent particles, in the DFT code with r²SCAN+rVV10, without excitons, local fields, phonons or spin–orbit coupling. Every transition is moved up by 0.01 eV, which makes the least direct gap 0.07 eV, as in HSE06. That is also its band gap.", "The transition across r²SCAN+rVV10's least direct gap, at Γ, is forbidden or nearly so: its Kane energy 2|p|²/m is under 0.01 eV. The first one at that point whose mean Kane energy is 1 eV or more lies 0.84 eV higher.", "Averaged over polarisations, absorption reaches 1 per μm (10⁴ cm⁻¹) at 0.89 eV, which is 0.82 eV above the band gap of 0.07 eV, and 10 per μm at 1.49 eV. At 589 nm (2.10 eV) it is 43 per μm. Direct absorption that is under 1 per μm, but can still matter in a thick piece, begins at the least direct gap of 0.07 eV.", "Some polarisation reaches 1 per μm at 0.84 eV, and at 1.02 eV all of them do, a spread of 0.18 eV. By axis, it is first reached at 1.02 eV across c and 0.84 eV along c.", "Up to 7 eV, the mean ε₂ has a peak of 26 at 2.7 eV.", "With the ions held, the mean permittivity is 16.87 in the static limit, for a long-wave index of 4.11 and a birefringence of 0.086. At 589 nm the mean refractive index is 4.93 (4.99 across c and 4.80 along c), with a birefringence of 0.190. That photon's energy lies above the direct gap, so the index there is the real part of a complex one, and can change fast with the wavelength. The mean index doesn't rise from 656 nm to 486, where it is 5.19 and 4.88, so it has no Abbe number.", "Sunlight (AM1.5G) offers 69.0 mA/cm² above the band gap of 0.07 eV, of which a film 500 nm thick on a mirror, with no reflection at its front, absorbs 50.6. With only the radiative loss of a perfect absorber with that gap, the film's efficiency would be 0.1%.", "With Tl and Pb, spin–orbit coupling could lower the edge by anything from almost nothing to about 1.2 eV, depending on which states form it. If p, d or f levels of Tl and Pb form a band edge, spin–orbit coupling mixes them, which can brighten a weak or forbidden transition, though not one that parity forbids, and can shrink the spread between polarisations.", "The remaining notes are on the crystal's structure and ground state.", "The crystal lies 8 meV per atom above another structure of this formula, one from the Materials Project in space group P4/ncc."], "on_the_method": {"known_error": "Our tests don't cover a spectrum that fails its checks."}}, "run_times": {"this_property": ["HSE06 single point with band energies, 3 runs (16 atoms, 75 k-points): from 2.7 min to 5.2 min (both of those: bands at 3 k-points) on 16 vCPUs, summing to 11 min.", "r²SCAN+rVV10 single point with independent-particle optics (16 atoms, 5×5×5 k-mesh, 81 empty bands): 13 min on 4 vCPUs (AMD EPYC).", "r²SCAN+rVV10 single point with independent-particle optics (16 atoms, 5×5×5 k-mesh, 1 k-point for the optics, 21 empty bands): 19 s on 16 vCPUs (AMD EPYC).", "Together these used 4.0 vCPU-hours."]}}